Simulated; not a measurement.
{"formula": "Mn3PaO6", "space_group": "P1", "property": "electric field gradients and quadrupole couplings", "method": {"name": "r²SCAN+U (U = 1.7 eV on Mn)", "program": "dft", "known_error": "In our tests on 74 crystals, none a known magnet or with a U, 83 quadrupole couplings lay typically 10% from the measured ones, but small ones can be far off, and in four salts with nearly degenerate d orbitals Fe's Mössbauer splittings were mostly 1.6 to 3 times too large."}, "notes": ["The gradients are for atoms at rest. Vzz is the tensor's principal value of largest size. A coupling is the size of eQVzz/h, for the isotope's tabulated quadrupole moment Q (Stone, IAEA, INDC(NDS)-0833, 2021). A site's number counts its element's sites in the structure's order.", "Spin–orbit coupling is left out, which can move the gradients at and beside Pa. In our tests it moved some heavy elements' by next to nothing, and Bi's in Bi₂Se₃ by over half.", "The gradients are those of the magnetic state, whose order, uneven filling of the orbitals or slight distortion can give a site a gradient or an asymmetry that the structure's symmetry forbids. Where it makes a site's atoms differ, the largest is given. An NQR line leaves out the hyperfine field of that order, which would split it.", "The remaining notes are on the crystal's structure and ground state.", "Few compounds of Pa have been made, so a missing competing phase is likelier than usual.", "In our tests on oxides of divalent Mn or Ni, the gap in r²SCAN with a U was mostly too narrow, by up to 1.8 eV.", "r²SCAN+U can choose the wrong magnetic order, or give one to a crystal that really has none.", "With a U, an order of the d orbitals can distort a crystal far more than it really does."], "caution": "Some of these results are doubtful; see the notes after them.", "values": {"sites": {"Mn1": {"Vzz_1e21_V_per_m2": -2.16, "asymmetry": 0.48, "Vzz_axis": "at 80° to its shortest bond (to O)", "isotope": "55Mn", "quadrupole_coupling_size_MHz": 17.3, "highest_NQR_line_MHz": 4.97}, "Mn2": {"Vzz_1e21_V_per_m2": 2.5, "asymmetry": 0.33, "Vzz_axis": "at 82° to its shortest bond (to O)", "isotope": "55Mn", "quadrupole_coupling_size_MHz": 19.9, "highest_NQR_line_MHz": 5.85}, "Mn3": {"Vzz_1e21_V_per_m2": -2.84, "asymmetry": 0.82, "Vzz_axis": "towards a neighbouring O", "isotope": "55Mn", "quadrupole_coupling_size_MHz": 22.7, "highest_NQR_line_MHz": 6.17}, "Pa": {"Vzz_1e21_V_per_m2": null}, "O1": {"Vzz_1e21_V_per_m2": 5.36, "asymmetry": 0.27, "isotope": "17O", "quadrupole_coupling_size_MHz": 3.32, "highest_NQR_line_MHz": 0.981}, "O2": {"Vzz_1e21_V_per_m2": 4.54, "asymmetry": 0.69, "isotope": "17O", "quadrupole_coupling_size_MHz": 2.81, "highest_NQR_line_MHz": 0.782}, "O3": {"Vzz_1e21_V_per_m2": 2.23, "asymmetry": 0.64, "isotope": "17O", "quadrupole_coupling_size_MHz": 1.38, "highest_NQR_line_MHz": 0.387}, "O4": {"Vzz_1e21_V_per_m2": -2.51, "asymmetry": 0.8, "isotope": "17O", "quadrupole_coupling_size_MHz": 1.55, "highest_NQR_line_MHz": 0.425}, "O5": {"Vzz_1e21_V_per_m2": 5.09, "asymmetry": 0.3, "isotope": "17O", "quadrupole_coupling_size_MHz": 3.15, "highest_NQR_line_MHz": 0.929}, "O6": {"Vzz_1e21_V_per_m2": 5.06, "asymmetry": 0.45, "isotope": "17O", "quadrupole_coupling_size_MHz": 3.13, "highest_NQR_line_MHz": 0.906}}}, "structure": {"cell": {"a": 5.359, "b": 5.46, "c": 5.684, "alpha": 61.67, "beta": 89.15, "gamma": 61.54}, "sites": [["Mn", "1a", 0, 0, 0], ["Mn", "1a", 0.211, 0.5667, 0.631], ["Mn", "1a", 0.4804, 0.0182, 0.4623], ["Pa", "1a", 0.6997, 0.5906, 0.1043], ["O", "1a", 0.1046, 0.1003, 0.2606], ["O", "1a", 0.2781, 0.0831, 0.8042], ["O", "1a", 0.405, 0.4776, 0.3124], ["O", "1a", 0.6069, 0.5055, 0.7917], ["O", "1a", 0.801, 0.8267, 0.2762], ["O", "1a", 0.9073, 0.8194, 0.8115]], "relaxed_in": "r²SCAN+U (U = 1.7 eV on Mn)", "starting_structure": "a calculated one from the Alexandria database"}, "ground_state": {"method": "r²SCAN+U", "program": "dft", "energy_above_hull_meV_per_atom": 86, "magnetic_order": "antiferromagnetic"}, "notes_on_the_results": {"notes": ["In 10²¹ V/m², Vzz comes out as +39.6 (asymmetry 0.42) at Pa. That isn't given as a value, since the f shell may be partly filled, and this calculation can't be relied on for which of its orbitals are filled.", "By Löwdin's projections, Mn1's d orbitals hold 5.05 electrons, and dxy + dx²−y² − (dxz + dyz)/2 − dz² is −0.36, with z along the axis of Vzz; Mn2's d orbitals hold 5.21 electrons, and dxy + dx²−y² − (dxz + dyz)/2 − dz² is +0.01, with z along the axis of Vzz; Mn3's d orbitals hold 5.21 electrons, and dxy + dx²−y² − (dxz + dyz)/2 − dz² is −0.02, with z along the axis of Vzz. These counts move charge from anions to cations, so they compare only between sites with like neighbours, and to about 0.03 electron. A positive imbalance makes Vzz more positive, but uneven p orbitals, which aren't counted, often outweigh it.", "Where the asymmetry is near 1, Vzz's sign and axis say little.", "The remaining notes are on the crystal's structure and ground state.", "The crystal's relaxation began in space group R3 with 10 atoms in the primitive cell, and didn't keep that symmetry.", "Against the structure on which the magnetic orders were first compared, the lowest one's relaxation strains the crystal by up to 3.7% and shifts atoms by up to 0.16 Å.", "The electrons with a U may settle in several states, and this is the lowest that a search found in this cell."]}, "run_times": {"this_property": ["r²SCAN+U single point with electric field gradients (20 atoms, 168 k-points, spin-polarised): 1.9 min on 16 vCPUs (Intel Xeon).", "r²SCAN+U single point (20 atoms, 168 k-points, spin-polarised): 62 s on 16 vCPUs (AMD EPYC).", "Together these used 46 vCPU-minutes."]}}